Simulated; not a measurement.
{"formula": "Cs2LiYbAt6", "space_group": "Fm-3m", "property": "orbital make-up of the electronic states", "method": {"name": "r²SCAN+rVV10, with Löwdin's projections of the states", "program": "our DFT code", "known_error": "In our tests on 61 crystals, our DFT code and VASP agreed within 0.05 eV on a centre and 1 point on a share nine times in ten, but another choice of orbitals often changes a share by 10 to 60% of itself, and typically moves a centre by 0.1 eV, or by 0.3 for an early metal's d and 0.7 for a metal's p."}, "notes": ["Our DFT code projects the states on free atoms' orbitals, made orthogonal by Löwdin's method, and our own script averages over energy, so counts and shares are approximate.", "The values leave out spin–orbit coupling.", "The remaining notes are on the crystal's structure and ground state.", "Nearly all the compounds of At from which the hull is built are copies of like elements' compounds, so a missing competing phase is likelier than usual.", "r²SCAN binds trivalent Yb too weakly, by about 0.6 eV for each Yb atom beyond its usual error, and divalent YbCl₂ by 0.4, in our tests against measurement. It also puts Yb's filled 4f levels too high, which narrows the gap of a compound of divalent Yb or closes it. Spin–orbit coupling, left out unless a result names it, is strong in At. In our r²SCAN tests it raised four astatides' formation energies by 0.2 eV per At atom, lowered KAtF₄'s by as much, and narrowed the astatides' gaps by up to 0.9 eV.", "r²SCAN+rVV10 can give a metal moments that are too large, or that the real one lacks, and can choose the wrong order."], "caution": "The crystal's structure or ground state is in some doubt; see the notes after the results.", "values": {"filled_shells": null, "shares_at_the_fermi_level_percent": null}, "structure": {"cell": {"a": 12.148}, "sites": [["Cs", "8c", 0.25, 0.25, 0.25], ["Li", "4a", 0, 0, 0], ["Yb", "4b", 0.5, 0.5, 0.5], ["At", "24e", 0.2462, 0, 0]], "relaxed_in": "r²SCAN+rVV10", "starting_structure": "a guess, made by putting other elements into another crystal's structure, with its cell estimated from like compounds, by learned potentials and a fit to DFT's volumes"}, "ground_state": {"method": "r²SCAN+rVV10", "program": "our DFT code", "energy_above_hull_meV_per_atom": 17, "magnetic_order": "antiferromagnetic", "kind_of_order_is_decided_in_this_method": false}, "notes_on_the_results": {"notes": ["A run for this analysis departs from the ground state's: a moment differs by 1.06 μB. So one of the two isn't converged, or they are in different states. For that reason its figures, which follow, don't count as the crystal's values. Filled states per atom, of the shells that this analysis covers, with their centre, and in brackets their mean energies around the 10% and the 90% mark: Cs 5p, 6.0 electrons at −7.94 eV (−7.96 to −7.92); Yb 5d, 1.9 electrons at −3.60 eV (−13.85 to −1.00); Yb 4f, 13.4 electrons at −1.00 eV (−1.75 to −0.31); At 6p, 5.4 electrons at −1.39 eV (−2.65 to −0.32). Energies are from the Fermi level, and states are counted down to −12 eV, or −17 for Cs 5p, Yb 5d and At 6p. A shell may have gaps between its marks, and a little weight in a distant band can pull either one far out. The d shell of Yb is wide enough to take in part of its neighbours' states, so its count can be too high.", "A run for this analysis departs from the ground state's: a moment differs by 1.06 μB. So one of the two isn't converged, or they are in different states. For that reason its figures, which follow, don't count as the crystal's values. States at the Fermi level, per eV and per atom of each element: Yb 5d 0.018, Yb 4f 4.227 and At 6p 1.016. So the states there are 41% Yb 4f, 59% At 6p and 1% in other orbitals. All the states, of both spins, per eV and atom: 1.041 at the Fermi level. Below it they average 1.485 over 0.3 eV and 2.012 over 1.5 eV, and above it 0.332 and 0.066. Within 1.5 eV of the Fermi level, and averaged over about 0.1 eV, that density is highest (2.82) at −1.45 eV, and stays above half of that from −1.63 to −0.18 eV, which reaches beyond those 1.5 eV. It is lowest (0.000) at the upper end of that range. The empty d shell of Cs isn't projected on, though those of Ca, Sr and Ba are. So the other atoms' figures take in part of that weight, and can read up to about a fifth higher than they would beside one of those three.", "The remaining notes are on the crystal's structure and ground state.", "One compound that might be among its lowest competing phases, Yb₆At₁₃ (structure by analogy, space group P-1, with 38 atoms in its primitive cell), went uncalculated, so the energy above the hull may be too low.", "The magnetic order is undecided, since the states that were compared may fill their orbitals differently.", "In its magnetic order, a distortion shifts atoms by up to 0.01 Å, which is averaged out in the structure that is given.", "A further run with spin–orbit coupling ended with markedly other moments than the ground state's, which may or may not be the coupling's doing."]}, "run_times": {"this_property": ["Our DFT code, r²SCAN+rVV10 single point with density of states (20 atoms, 48 k-points, 384-point k-mesh for the density of states, spin-polarised): 25 min on 16 vCPUs (Intel Xeon).", "Our DFT code, r²SCAN+rVV10 single point with density of states (20 atoms, 245 k-points, 384-point k-mesh for the density of states, spin-polarised): 35 min on 32 vCPUs (Intel Xeon).", "Together these used 25 vCPU-hours."]}}